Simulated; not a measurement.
{"material": "amorphous SiO₂/largely crystalline HfO₂ with an oxide layer of 50% In and 50% Sc", "family": "dipole layers between amorphous silica and largely crystalline hafnia", "design": {"dopant": "In", "codopant": "Sc", "share": 50}, "added_cations_1e14_per_cm2": {"In": 3.63, "Sc": 3.63}, "method": "Learned potentials made this structure. NEP89 quenched the two films, and PET-MAD relaxed them, and then, with every mass set to 25 u, melted the middle of the stack at 5000 K, held it at 3200 K for 4.5 ps, cooled it to 1400 K in 9 ps and then to 100 K, and relaxed it. r²SCAN at 500 eV (PAW, Γ point, dipole correction) then relaxed it for up to 12 steps, towards 0.12 eV/Å. Atoms tagged 0 stayed where the potentials put them, and those tagged 2 moved as one body. The undoped stacks' and crystalline oxides' values were calculated beforehand in the DFT code, with the same PAW files. A threshold shift is the vacuum step of a blank, which is the same stack with a layer of HfO₂, less this stack's.", "check_against_measurements": "This method missed its check: for six elements, differences between mean shifts were 0.32 V off, where 0.25 was allowed and predicting no change gives 0.44. That supports a large change's direction, and not its size. The other quantities are unchecked. No measured shift was compared for In. Measured with Sc alone, in other stacks: −0.05 V for a whole film of its oxide, with fixed charge taken out (Adachi et al., ECS Transactions 11(4), 157, 2007).", "limits": "There is no silicon channel, gate metal or fixed charge, and the layer was put at the interface by hand. The potentials have no explicit long-range electrostatics. PET-MAD's energies favour large dipoles more than r²SCAN's do, so it probably exaggerates differences between layers. The slab's free faces can set its gap. The melt's height is fixed by an assumed volume for each oxide, which the added thickness mostly repeats.", "note": "This is one small glass. Its step scatters from glass to glass by 0.6 to 1.2 V, depending on the layer, so only the mean of many is a prediction. A state's shares are as the DFT code divides it among the atoms, and another division would give other shares.", "zero_of_the_shifts": "The blank only adds HfO₂ to HfO₂, which should shift nothing, yet its vacuum step lies 0.26 ± 0.05 V from that of the stack with no layer, for an unknown cause. So the zero of these shifts is unsure by about that much, and those from the blank were mostly more negative than the measured ones. This layer's mean shift is negative from the blank and positive from the stack with no layer, so the calculation doesn't show which way it moves a threshold.", "threshold_shift_of_all_cells_V": {"mean": -0.08, "standard_error": 0.066, "cells": 127, "mean_from_the_stack_with_no_layer": 0.192}, "r2SCAN": {"vacuum_step_hafnia_less_silica_eV": -0.865, "slab_gap_eV": 3.458, "highest_filled_state_shares": {"O": 0.94, "Si": 0.0, "Hf": 0.04, "Sc": 0.0, "In": 0.01}, "lowest_empty_state_shares": {"O": 0.49, "Si": 0.02, "Hf": 0.04, "Sc": 0.04, "In": 0.41}, "threshold_shift_V": -0.976, "largest_force_left_eV_per_angstrom": 0.085, "dopants": {"In": {"effective_coordination_number": 5.05, "oxygen_bond_angstrom": 2.128, "share_of_its_oxygens_on_Si": 0.38, "share_of_its_oxygens_on_Hf": 0.86}, "Sc": {"effective_coordination_number": 5.09, "oxygen_bond_angstrom": 2.092, "share_of_its_oxygens_on_Si": 0.56, "share_of_its_oxygens_on_Hf": 0.62}}, "Si_O_Si_bridges": 38, "oxygens_on_one_Si": 21, "O_O_bonds": 0}, "structure_from_the_learned_potentials": {"cell_angstrom": [10.5, 10.5, 29.0], "elements": "O Si O Si O O Si Si O Si O Si O O O O Si O O O O Si Si O O O Si O O O O O Si O O O O Si O O O O Si O O Si Si Si O O O Si O O Si O O O O O O Si Si O O O O O Si Si Si Si O Hf O O Hf O O O Hf Hf O O O Hf O Hf O Hf O O Hf O O O O Hf O O O O O Hf Hf O O Hf Hf O O Hf Hf O Hf O O Hf O O O O O O O O Hf O Hf O Hf O O O O O O Hf O O O Hf Hf Hf O Sc In Sc O O O O In Sc O In O In O O O O O Sc", "tags": "00111000011111000101011110011001010101110110101111110011011000000000001111222222211212111121222212111111212122222222212111122221112212121111211111111111111111111111", "positions_angstrom": [[10.264, 2.8, 5.463], [2.263, 7.018, 7.007], [1.274, 5.828, 15.341], [8.581, 0.299, 13.812], [3.64, 8.749, 10.262], [3.798, 2.827, 8.252], [10.419, 5.594, 7.502], [8.931, 3.667, 5.971], [3.517, 6.931, 6.004], [2.501, 5.408, 16.365], [5.609, 2.043, 9.829], [3.999, 2.425, 9.807], [7.406, 5.425, 12.487], [5.598, 10.222, 10.904], [2.628, 7.058, 8.587], [5.298, 7.05, 7.828], [6.586, 6.3, 8.42], [9.614, 9.577, 14.049], [7.691, 7.498, 8.485], [9.079, 6.339, 10.498], [1.378, 5.684, 6.824], [4.09, 9.413, 18.697], [3.937, 10.155, 10.995], [9.268, 2.592, 10.061], [0.008, 0.392, 10.692], [4.754, 1.205, 6.311], [3.985, 2.627, 6.648], [7.839, 0.56, 9.872], [5.223, 0.041, 17.999], [5.816, 10.239, 8.281], [1.142, 0.468, 6.093], [3.742, 6.429, 16.14], [9.658, 3.0, 8.533], [3.82, 10.001, 12.58], [2.437, 2.69, 6.099], [1.735, 2.112, 14.137], [10.167, 6.987, 8.279], [6.576, 6.533, 11.573], [3.375, 3.616, 10.746], [6.99, 10.342, 13.964], [7.506, 3.908, 5.185], [8.776, 1.494, 14.925], [6.265, 0.542, 9.639], [3.308, 9.922, 7.403], [8.016, 3.86, 15.944], [5.055, 7.336, 6.241], [0.318, 9.54, 9.869], [9.044, 7.414, 9.35], [6.303, 5.961, 10.025], [8.668, 1.077, 12.351], [9.349, 8.937, 9.71], [2.579, 4.764, 11.63], [1.452, 8.335, 6.499], [1.031, 9.946, 8.499], [2.536, 7.582, 10.099], [3.32, 0.987, 10.287], [5.306, 8.948, 6.017], [2.677, 6.23, 10.965], [7.23, 8.023, 11.74], [5.923, 6.235, 5.375], [10.247, 4.506, 8.685], [1.723, 9.815, 7.078], [6.281, 4.722, 5.946], [6.855, 5.044, 7.436], [4.933, 3.802, 6.018], [8.547, 2.899, 7.354], [9.44, 5.187, 6.281], [0.447, 2.175, 7.948], [0.943, 2.064, 6.378], [4.836, 10.209, 6.975], [9.244, 3.007, 15.253], [9.063, 1.13, 10.791], [9.616, 3.915, 13.905], [1.025, 9.308, 18.105], [0.659, 6.35, 23.752], [0.654, 8.792, 23.813], [9.408, 2.404, 23.39], [2.404, 6.399, 21.793], [4.154, 6.349, 23.75], [2.406, 1.152, 21.809], [2.405, 7.645, 23.382], [2.264, 1.661, 16.021], [2.775, 10.481, 18.18], [9.405, 9.124, 22.0], [9.576, 6.615, 13.813], [5.908, 2.404, 23.391], [4.256, 10.088, 20.198], [5.748, 1.246, 19.607], [1.618, 10.205, 15.875], [2.285, 6.456, 19.636], [5.902, 6.403, 21.792], [9.03, 2.636, 18.476], [0.658, 4.986, 22.275], [2.406, 3.87, 21.993], [7.656, 8.792, 23.815], [0.656, 3.548, 23.809], [6.412, 2.656, 18.441], [9.405, 7.648, 23.383], [5.164, 8.062, 18.45], [4.15, 5.75, 20.064], [9.435, 5.223, 18.126], [0.43, 7.681, 19.281], [9.662, 10.218, 18.088], [9.431, 6.413, 19.702], [4.156, 10.238, 22.291], [0.793, 10.375, 20.038], [9.408, 6.4, 21.796], [0.245, 7.958, 14.678], [7.657, 10.24, 22.293], [5.907, 3.874, 21.996], [7.657, 1.106, 23.768], [2.406, 2.402, 23.391], [0.656, 10.238, 22.292], [9.41, 3.87, 21.991], [7.659, 4.986, 22.272], [0.659, 1.105, 23.767], [4.154, 8.79, 23.811], [9.5, 1.071, 19.639], [4.157, 1.104, 23.766], [4.792, 8.607, 14.757], [1.956, 2.364, 17.872], [0.605, 2.427, 20.016], [4.096, 2.286, 19.947], [5.907, 9.128, 22.003], [7.659, 3.549, 23.806], [5.906, 1.156, 21.809], [5.905, 7.646, 23.382], [6.837, 8.986, 16.459], [5.828, 7.146, 16.436], [7.637, 0.358, 20.138], [4.156, 4.986, 22.274], [2.405, 9.125, 22.0], [7.578, 5.157, 20.075], [9.407, 1.151, 21.81], [3.107, 4.874, 13.176], [7.654, 6.352, 23.746], [0.014, 8.14, 16.648], [2.353, 1.444, 19.681], [0.69, 5.244, 20.189], [7.888, 7.64, 19.214], [4.155, 3.547, 23.807], [7.635, 4.101, 18.039], [1.32, 4.0, 14.192], [5.995, 6.575, 19.624], [5.131, 6.956, 12.327], [5.905, 9.003, 12.782], [5.744, 0.015, 15.859], [7.851, 5.626, 14.64], [2.026, 5.357, 17.923], [7.861, 6.773, 16.223], [0.998, 4.418, 12.021], [0.163, 3.098, 16.044], [8.56, 8.526, 17.401], [4.019, 6.607, 13.975], [2.755, 3.894, 15.78], [9.547, 5.334, 12.128], [2.802, 8.237, 18.781], [0.441, 3.748, 18.329], [1.186, 8.363, 10.584], [2.114, 7.994, 13.963], [4.022, 0.903, 15.364], [5.877, 6.057, 14.754], [6.133, 5.628, 17.862], [3.049, 9.694, 14.433]]}, "structure_after_r2SCAN": {"cell_angstrom": [10.5, 10.5, 29.0], "elements": "O Si O Si O O Si Si O Si O Si O O O O Si O O O O Si Si O O O Si O O O O O Si O O O O Si O O O O Si O O Si Si Si O O O Si O O Si O O O O O O Si Si O O O O O Si Si Si Si O Hf O O Hf O O O Hf Hf O O O Hf O Hf O Hf O O Hf O O O O Hf O O O O O Hf Hf O O Hf Hf O O Hf Hf O Hf O O Hf O O O O O O O O Hf O Hf O Hf O O O O O O Hf O O O Hf Hf Hf O Sc In Sc O O O O In Sc O In O In O O O O O Sc", "tags": "00111000011111000101011110011001010101110110101111110011011000000000001111222222211212111121222212111111212122222222212111122221112212121111211111111111111111111111", "positions_angstrom": [[10.264, 2.8, 5.463], [2.263, 7.018, 7.007], [1.341, 5.597, 15.134], [8.63, 0.071, 13.676], [3.775, 8.681, 10.203], [3.798, 2.827, 8.252], [10.419, 5.594, 7.502], [8.931, 3.667, 5.971], [3.517, 6.931, 6.004], [2.565, 5.161, 16.15], [5.69, 2.032, 9.787], [4.08, 2.379, 9.772], [7.407, 5.193, 12.333], [5.708, 10.191, 10.87], [2.628, 7.058, 8.587], [5.298, 7.05, 7.828], [6.586, 6.3, 8.42], [9.651, 9.329, 13.825], [7.691, 7.498, 8.485], [9.033, 6.234, 10.44], [1.378, 5.684, 6.824], [4.158, 9.122, 18.46], [4.046, 10.095, 10.933], [9.28, 2.613, 10.082], [0.065, 0.413, 10.644], [4.754, 1.205, 6.311], [3.985, 2.627, 6.648], [7.925, 0.554, 9.739], [5.288, -0.245, 17.771], [5.816, 10.239, 8.281], [1.142, 0.468, 6.093], [3.796, 6.197, 15.957], [9.658, 3.0, 8.533], [3.9, 9.881, 12.5], [2.437, 2.69, 6.099], [1.815, 1.902, 13.902], [10.167, 6.987, 8.279], [6.603, 6.373, 11.505], [3.473, 3.579, 10.677], [7.037, 10.154, 13.83], [7.506, 3.908, 5.185], [8.86, 1.215, 14.829], [6.337, 0.531, 9.606], [3.308, 9.922, 7.403], [8.075, 3.611, 15.712], [5.055, 7.336, 6.241], [0.366, 9.52, 9.887], [9.041, 7.378, 9.363], [6.295, 5.855, 9.962], [8.663, 0.944, 12.267], [9.408, 8.866, 9.82], [2.615, 4.688, 11.516], [1.452, 8.335, 6.499], [1.031, 9.946, 8.499], [2.608, 7.566, 10.099], [3.425, 0.93, 10.24], [5.306, 8.948, 6.017], [2.696, 6.191, 10.936], [7.268, 7.853, 11.699], [5.923, 6.235, 5.375], [10.247, 4.506, 8.685], [1.723, 9.815, 7.078], [6.281, 4.722, 5.946], [6.855, 5.044, 7.436], [4.933, 3.802, 6.018], [8.547, 2.899, 7.354], [9.44, 5.187, 6.281], [0.447, 2.175, 7.948], [0.943, 2.064, 6.378], [4.836, 10.209, 6.975], [9.305, 2.754, 15.043], [9.101, 1.1, 10.736], [9.661, 3.581, 13.644], [1.097, 9.023, 17.881], [0.738, 6.015, 23.492], [0.733, 8.457, 23.554], [9.488, 2.069, 23.131], [2.484, 6.064, 21.533], [4.234, 6.014, 23.49], [2.485, 0.816, 21.549], [2.484, 7.31, 23.122], [2.354, 1.469, 15.798], [2.855, 10.181, 17.947], [9.484, 8.789, 21.74], [9.636, 6.312, 13.601], [5.987, 2.069, 23.131], [4.34, 9.791, 19.955], [5.832, 0.955, 19.364], [1.668, 10.024, 15.664], [2.362, 6.165, 19.398], [5.982, 6.068, 21.533], [9.098, 2.359, 18.249], [0.737, 4.651, 22.015], [2.485, 3.534, 21.734], [7.736, 8.457, 23.555], [0.736, 3.213, 23.55], [6.481, 2.336, 18.142], [9.485, 7.312, 23.124], [5.239, 7.785, 18.222], [4.226, 5.456, 19.8], [9.496, 4.942, 17.865], [0.502, 7.38, 19.026], [9.734, 9.936, 17.843], [9.503, 6.115, 19.448], [4.235, 9.903, 22.031], [0.869, 10.072, 19.776], [9.488, 6.064, 21.536], [0.289, 7.675, 14.434], [7.736, 9.905, 22.034], [5.987, 3.539, 21.736], [7.736, 0.771, 23.508], [2.486, 2.066, 23.132], [0.735, 9.903, 22.032], [9.489, 3.535, 21.732], [7.739, 4.651, 22.013], [0.739, 0.77, 23.508], [4.233, 8.455, 23.552], [9.568, 0.78, 19.387], [4.236, 0.769, 23.507], [4.828, 8.392, 14.616], [2.037, 2.106, 17.655], [0.685, 2.121, 19.792], [4.181, 1.99, 19.71], [5.986, 8.793, 21.744], [7.739, 3.214, 23.546], [5.986, 0.82, 21.549], [5.984, 7.311, 23.122], [6.924, 8.75, 16.231], [5.904, 6.922, 16.224], [7.712, 0.06, 19.877], [4.235, 4.65, 22.015], [2.484, 8.789, 21.741], [7.649, 4.837, 19.813], [9.486, 0.816, 21.55], [3.131, 4.716, 13.054], [7.734, 6.016, 23.486], [0.092, 7.892, 16.389], [2.438, 1.153, 19.445], [0.76, 4.937, 19.932], [7.961, 7.344, 18.983], [4.235, 3.212, 23.548], [7.69, 3.816, 17.811], [1.35, 3.77, 13.984], [6.067, 6.278, 19.379], [5.149, 6.801, 12.203], [5.924, 8.832, 12.699], [5.838, -0.168, 15.7], [7.879, 5.37, 14.441], [2.089, 5.075, 17.699], [7.932, 6.528, 16.001], [1.048, 4.267, 11.836], [0.231, 2.895, 15.81], [8.636, 8.25, 17.17], [4.031, 6.43, 13.83], [2.824, 3.656, 15.563], [9.533, 5.01, 11.918], [2.878, 7.944, 18.554], [0.504, 3.467, 18.111], [1.304, 8.407, 10.609], [2.172, 7.779, 13.765], [4.099, 0.696, 15.185], [5.919, 5.842, 14.553], [6.214, 5.355, 17.619], [3.077, 9.48, 14.303]]}, "run_times": ["melt and quench of 2 cells with the learned potential PET-MAD, 64 runs (164 atoms): 2,557 to 7,213 s each on 4 vCPUs (AMD EPYC, Intel Xeon).", "r²SCAN relaxation, 128 runs (164 atoms): 101 to 719 s each on 16 vCPUs (AMD EPYC, Intel Xeon).", "HSE06 single point, 4 runs (164 atoms): 594 to 761 s each on 16 vCPUs (AMD EPYC, Intel Xeon)."]}